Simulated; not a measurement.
{"formula": "CuGeAsS", "space_group": "R3m", "property": "point defect", "of": {"defect": "As on S's site"}, "method": {"name": "r²SCAN supercell at one k-point, searched from several starting structures in PBEsol, corrected for its size, and set against HSE06's band edges", "program": "VASP 6.6.1, with our DFT code for the band edges and the permittivity, and pydefect 0.10.1 for the correction", "known_error": "This sort of defect wasn't checked systematically, but donors' levels deeper than 0.1 eV were 0.4 eV from measured ones on average, and anion vacancies' 0.6 eV; formation energies were 0.5 eV off for Schottky and Frenkel pairs, nearly all in halides, and a like calculation of neutral oxygen vacancies was 0.8 eV off; those tests had no host whose gap r²SCAN closes."}, "notes": ["Charges from +1 to −1 were calculated, in a supercell of 48 atoms whose images lie 10.2 Å apart. There, at one mean-value k-point, away from Γ, VASP relaxed six defect structures with PBEsol, and then, with r²SCAN, the best at each charge that the defect held. A relaxation stops, often at its first step in the second functional, once it is predicted to gain under 4 meV more in the first or 8 meV in the second, and that gain is counted. One that runs out of steps may have up to 50 meV left. The size correction (after Kumagai and Oba) uses a static permittivity of 11.7 to 11.8 by axis, from our DFT code's perturbation theory with r²SCAN. That functional gives this crystal next to no gap, so the permittivity is a rough one, from a coarse k-mesh that avoids the points of high symmetry, and with the response to a field in HSE06.", "The remaining notes are on the crystal's structure and ground state.", "r²SCAN puts Cu's and Ag's filled d levels too high, so such a compound's gap is typically 0.6 to 1.1 eV too narrow, and can close."], "caution": "Some of these results are doubtful; see the notes after them.", "structure": {"cell": {"a": 3.843, "c": 18.811}, "sites": [["Cu", "3a", 0, 0, 0], ["Ge", "3a", 0, 0, 0.4823], ["As", "3a", 0, 0, 0.8728], ["S", "3a", 0, 0, 0.3642]], "relaxed_in": "r²SCAN", "starting_structure": "a calculated one from the Alexandria database"}, "values": {"host_band_gap_eV": 0.39, "stable_charges": [0, -1], "transition_levels": [{"charges": "0/-1", "above_valence_band_eV": 0.13, "below_conduction_band_eV": 0.26, "kind": "probably a shallow acceptor"}], "formation_energy_with_fermi_level_at_valence_band_top_eV": {"0": 0.88, "-1": 1.01}, "formation_energy_with_fermi_level_in_mid_gap_eV": 0.81, "growth_for_these_energies": {"favours_the_defect": "most", "chemical_potentials_from_elements_at_0_K_eV": {"As": 0.0, "S": -0.86}, "in_equilibrium_with": ["elemental As", "elemental Cu", "solid CuGe₂As₃ from Alexandria"]}, "opposite_growth": {"chemical_potentials_from_elements_at_0_K_eV": {"As": -0.12, "S": -0.65}, "in_equilibrium_with": ["solid GeAs from the Materials Project", "solid Cu₅Ge₂S₇ (structure by analogy)"], "adds_to_formation_energy_eV": 0.33}, "unpaired_electrons": {"0": 1, "-1": 0}}, "ground_state": {"method": "r²SCAN", "program": "our DFT code", "energy_above_hull_meV_per_atom": 0, "magnetic_order": "none"}, "notes_on_the_results": {"notes": ["Aligned by the mean electrostatic potential, HSE06's valence-band top lies 0.51 eV below r²SCAN's, and its conduction-band bottom 0.10 eV below r²SCAN's, whose bands overlap by 0.02 eV with the supercell's settings. Since its bands meet or nearly do, r²SCAN's edges needn't be the same states as HSE06's, so whatever rests on them is rough. Unless it is said below, a deep level stays put while those edges move, so its depth changes by that edge's shift.", "At a charge of 0 the hole has a wide orbital made of the band's own states, so that hole's energy is counted from the valence-band top, and moves with it from r²SCAN to HSE06.", "At a charge of −1, it has 1 Ge at 2.32 Å and 3 Cu at 2.34 Å, where S had 1 Ge at 2.22 Å and 3 Cu at 2.29 Å. At a charge of 0, with one unpaired electron and 42% of the atoms' spin on three Cu and one As, it has 3 Cu at 2.34 to 2.38 Å and 1 Ge at 2.34 Å, where S had 1 Ge at 2.22 Å and 3 Cu at 2.29 Å.", "With the Fermi level at the valence-band top, the formation energy is 1.11 eV at a charge of +1. By these runs that charge is never stable, and in a larger cell the defect may not keep it.", "The level (0/−1) is probably shallow, since nearly all of its depth is the correction for the cell's size. Only the nearest neighbours are listed, so longer bonds may be left out."]}, "run_times": {"this_property": ["Our DFT code, r²SCAN single point, 2 runs (4 atoms): 3 s (108 k-points) and 12 s (2,916 k-points) on 4 vCPUs (AMD EPYC).", "Our DFT code, HSE06 single point with band energies, 3 runs (4 atoms, 196 k-points): from 29 s to 47 s (both of those: bands at 3 k-points) on 16 vCPUs (AMD EPYC), summing to 1.9 min.", "Our DFT code, HSE06 single point (4 atoms, 196 k-points): 29 s on 16 vCPUs (AMD EPYC).", "Our DFT code, r²SCAN single point with band energies (4 atoms, 256 k-points, bands at 4 k-points): 7 s on 4 vCPUs (AMD EPYC).", "Our DFT code, r²SCAN DFPT permittivity and Born charges with their ground state, stopped by an error (4 atoms, 108 k-points): 5 s on 16 vCPUs (AMD EPYC).", "Our DFT code, HSE06 DFPT permittivity and Born charges with their ground state (4 atoms, 108 k-points): 8.4 min on 16 vCPUs (AMD EPYC).", "Our DFT code, r²SCAN DFPT Γ-point phonons with their ground state (4 atoms, 108 k-points): 3.8 min on 4 vCPUs (AMD EPYC).", "pydefect, finite-size charge corrections, 6 runs: 1 to 2 s each on 4 vCPUs (AMD EPYC), summing to 8 s.", "Its runs, timed or not, include those on the perfect crystal, and any on an element, but not those behind its hull of competing phases."]}}